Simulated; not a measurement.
{"formula": "Na3Sr2SbO6", "space_group": "C2/m", "property": "elastic stiffness", "method": {"name": "r²SCAN, from the stresses under strains of about 1% with the atoms relaxed, at 0 K", "program": "dft", "known_error": "In our tests of r²SCAN on semiconductors and insulators without moments, the bulk modulus was typically 6% from the measured one (167 crystals), and the shear modulus 4%, mostly too high (57)."}, "notes": ["The constants are the independent ones, in Voigt's notation, with x along a and y in the plane of a and b.", "The first three moduli are a polycrystal's, as Hill's means of Reuss's and Voigt's bounds, and they give the sound speeds and the Debye temperature. The hydrostatic bulk modulus is a single crystal's, in the limit of zero pressure. The minimum conductivity is Cahill's estimate of what vibrations alone would carry in the same solid fully disordered, at high temperature, and isn't the crystal's.", "An elastically stable crystal can still have unstable vibrations.", "The values leave out spin–orbit coupling.", "The remaining notes are on the crystal's structure and ground state.", "The gap in r²SCAN is typically 20 to 30% too narrow, by our tests."], "structure": {"cell": {"a": 5.994, "b": 10.556, "c": 5.835, "beta": 109.57}, "sites": [["Na", "2a", 0, 0, 0], ["Na", "4g", 0, 0.3565, 0], ["Sr", "4h", 0, 0.1686, 0.5], ["Sb", "2d", 0, 0.5, 0.5], ["O", "4i", 0.2857, 0, 0.7045], ["O", "8j", 0.2063, 0.3633, 0.7168]], "relaxed_in": "r²SCAN", "starting_structure": "a calculated one, made by putting other elements into a structure from the Materials Project or the Crystallography Open Database and relaxing it with the learned potential PET-OMat"}, "values": {"bulk_modulus_GPa": 66.9, "shear_modulus_GPa": 37.0, "young_modulus_GPa": 93.7, "poisson_ratio": 0.27, "elastically_stable": true, "elastic_constants_GPa": {"C11": 168, "C12": 57.2, "C13": 30.1, "C22": 146, "C23": 19.4, "C33": 108, "C44": 22.6, "C55": 33.4, "C66": 48.1, "C15": 5.4, "C25": -14.5, "C35": -10.6, "C46": -14.8}, "density_g_per_cm3": 4.41, "hydrostatic_bulk_modulus_GPa": 63.2, "bulk_modulus_bounds_GPa": [63.2, 70.7], "shear_modulus_bounds_GPa": [32.1, 41.9], "universal_anisotropy_index": 1.6, "bulk_over_shear_modulus": 1.81, "young_moduli_along_x_y_z_GPa": [136, 119, 98.5], "linear_compressibilities_along_x_y_z_per_TPa": [2.61, 5.18, 8.03], "longitudinal_sound_speed_km_per_s": 5.13, "transverse_sound_speed_km_per_s": 2.9, "mean_sound_speed_km_per_s": 3.22, "debye_temperature_K": 393, "minimum_lattice_thermal_conductivity_W_per_m_K": 1.0}, "ground_state": {"method": "r²SCAN", "program": "dft", "energy_above_hull_meV_per_atom": 15, "magnetic_order": "none"}, "run_times": {"this_property": ["r²SCAN relaxation in a fixed cell for the elastic constants, 9 runs (12 atoms, 5×5×5 k-mesh): from 20 s (3 steps) to 61 s (5 steps) on 4 vCPUs, summing to 5.1 min."]}}